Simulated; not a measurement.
{"formula": "MnAu2(CN)8·8H2O", "space_group": "P-1", "property": "Mössbauer parameters", "of": {"nucleus": "197Au"}, "method": {"name": "r²SCAN+rVV10", "program": "dft", "known_error": "Those of linear gold(I) were 11 to 38% too small, and those of square-planar gold(III) up to 1.9 mm/s off, most of all where the measured one is near zero. These runs use the DFT code's usual PAW data, as the ground state did."}, "notes": ["The hyperfine field rests on the calculated magnetic order, leaves out its orbital and dipolar parts, which can be as large, and isn't given as a value. It has hardly been tested at this nucleus, and may be several times off.", "Spin–orbit coupling is left out, which can move the gradients at and beside Au. In our tests it moved some heavy elements' by next to nothing, and Bi's in Bi₂Se₃ by over half.", "The gradients are those of the magnetic state, whose order, uneven filling of the orbitals or slight distortion can give a site a gradient or an asymmetry that the structure's symmetry forbids.", "The line was fitted to shifts from −1.47 to +2.45 mm/s, so one outside that range may be further off.", "The remaining notes are on the crystal's structure and ground state.", "Without a U, the gap in r²SCAN+rVV10 of a compound with moments on an open d shell can be several times too narrow.", "r²SCAN+rVV10 can choose the wrong magnetic order, or give one to a crystal that really has none."], "caution": "The crystal's structure or ground state is in some doubt; see the notes after the results.", "values": {"sites": {"Au1": {"isomer_shift_mm_per_s": null, "quadrupole_splitting_mm_per_s": 6.16, "Vzz_1e21_V_per_m2": 58.0, "asymmetry": 0.04, "Vzz_axis": "at 90° to its shortest bond (to C)", "contact_hyperfine_field_T": null}, "Au2": {"isomer_shift_mm_per_s": null, "quadrupole_splitting_mm_per_s": 6.53, "Vzz_1e21_V_per_m2": 61.5, "asymmetry": 0.04, "Vzz_axis": "at 90° to its shortest bond (to C)", "contact_hyperfine_field_T": null}}}, "structure": {"cell": {"a": 6.406, "b": 8.312, "c": 10.249, "alpha": 93.72, "beta": 104.51, "gamma": 99.54}, "sites": [["Mn", "1a", 0, 0, 0], ["Au", "1f", 0.5, 0, 0.5], ["Au", "1g", 0, 0.5, 0.5], ["C", "2i", 0.0063, 0.4248, 0.6813], ["C", "2i", 0.0984, 0.7299, 0.5891], ["C", "2i", 0.3272, 0.0077, 0.3103], ["C", "2i", 0.4519, 0.2236, 0.5525], ["O", "2i", 0.0181, 0.2654, 0.0303], ["O", "2i", 0.2671, 0.0324, 0.9074], ["O", "2i", 0.4013, 0.4518, 0.163], ["O", "2i", 0.4118, 0.7018, 0.0007], ["N", "2i", 0.0158, 0.3844, 0.7878], ["N", "2i", 0.156, 0.8628, 0.6422], ["N", "2i", 0.2312, 0.0128, 0.1997], ["N", "2i", 0.4271, 0.3536, 0.5842], ["H", "2i", 0.0206, 0.3112, 0.944], ["H", "2i", 0.1478, 0.3315, 0.0972], ["H", "2i", 0.2435, -0.0042, 0.8118], ["H", "2i", 0.262, 0.7227, 0.973], ["H", "2i", 0.3928, 0.125, 0.9355], ["H", "2i", 0.4059, 0.6181, 0.0642], ["H", "2i", 0.4727, 0.4969, 0.2567], ["H", "2i", 0.4995, 0.393, 0.1265]], "relaxed_in": "r²SCAN+rVV10", "starting_structure": "a measured one from the Crystallography Open Database"}, "ground_state": {"method": "r²SCAN+rVV10", "program": "dft", "energy_above_hull_meV_per_atom": 299, "magnetic_order": "ferromagnetic", "kind_of_order_is_decided_in_this_method": false}, "notes_on_the_results": {"notes": ["The parameters are for atoms at rest. Velocities are for the γ ray of 77.3 keV. The splitting has the sign of eQVzz, for the ground level's tabulated quadrupole moment Q of +547 mb (Stone, IAEA, INDC(NDS)-0833, 2021). A site's number counts its element's sites in the structure's order.", "At Au1 the isomer shift comes out as +3.85 mm/s.", "At Au1 the calculation gives a contact hyperfine field of −2.2 T, counted as positive along the crystal's net spin moment.", "At Au2 the isomer shift comes out as +3.94 mm/s.", "At Au2 the calculation gives a contact hyperfine field of zero.", "By Löwdin's projections in the DFT code, Au1's d orbitals hold 9.07 electrons, and dxy + dx²−y² − (dxz + dyz)/2 − dz² is −0.60, with z along the axis of Vzz; Au2's d orbitals hold 9.07 electrons, and dxy + dx²−y² − (dxz + dyz)/2 − dz² is −0.60, with z along the axis of Vzz. These counts move charge from anions to cations, so they compare only between sites with like neighbours, and to about 0.03 electron. A positive imbalance makes Vzz more positive, but uneven p orbitals, which aren't counted, often outweigh it.", "The isomer shift is against a source in Pt, from the density at the nucleus by a straight line that is fitted to the measured shifts of 12 sites. It misses those by nearly a fifth of their range, so the shift isn't given as a value.", "The remaining notes are on the crystal's structure and ground state.", "Its volume ends 7% smaller than in the measured structure from which it began. The calculation leaves out thermal and zero-point expansion.", "The magnetic order is undecided, since the lowest states are too close to rank with confidence."]}, "run_times": {"this_property": ["r²SCAN+rVV10 single point with electric field gradients (43 atoms, 96 k-points, spin-polarised): 1.8 min on 16 vCPUs (Intel Xeon).", "r²SCAN+rVV10 single point (43 atoms, 96 k-points, spin-polarised): 1.9 min on 16 vCPUs (AMD EPYC).", "Together these used 60 vCPU-minutes."]}}